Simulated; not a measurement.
{"material": "amorphous Zn₄₁In₃₂Si₂₇ oxide", "family": "amorphous oxide semiconductors", "design": {"base": "Zn", "second": "Si", "second_percent": 27, "third": "In", "third_percent": 32, "fourth": null, "fourth_percent": 0}, "nominal_atomic_percent": {"In": 13.17, "O": 58.85, "Si": 11.11, "Zn": 16.87}, "method": "One cell of this glass, which learned potentials quenched from the melt and DFT then relaxed. One cell's values scatter about the glass's. Springs kept the hot anions from pairing. So fast a quench leaves more disorder than a real glass has, and the composition may really crystallise or unmix. VASP then calculated the cells in r²SCAN+rVV10 at one k-point, without spin. A cell counts as relaxed if no force is over 0.15 eV/Å. A learned potential proposes how the ions follow a strain or a field, and directions in which it slides are pinned. That can leave one cell's modulus a fifth too high. The moduli are Voigt's averages, an upper bound. Neighbours are counted within 1.32 times the cation's usual distance to its three nearest anions, and their means are over the cations. The mean bond length averages each kind of bond's median. The formation energy is from the elements' crystals and molecules, whose runs had their own cutoff and k-meshes, with no correction. The electrons' responses are plain r²SCAN's. ε∞ is from our DFT code, by perturbation theory on a 3×3×3 mesh, with the cells as VASP had relaxed them. The ions' part of κ is VASP's, with Born charges from a finite field at one k-point. The spectrum is VASP's, of independent electrons on a 3×3×3 mesh, with the empty bands raised by HSE06's shift. Tauc's line is fitted where α is 30,000 to 200,000 per cm, and no gap is given where it ends well below the cells' lowest transitions. The index is at 633 nm, from our DFT code's ε∞, with that spectrum's dispersion.", "check_against_measurements": {"summary": "Against measurements on dense films and bulk glasses of oxides and oxynitrides, this method's mean error, and its root-mean-square error in a change, were: density 1% low and 5% (45 cases); Young's modulus 18% low and 21% (29 cases); index 1% high and 3% (34 cases); dielectric constant κ 3% low and 37% (76 cases); Tauc gap 13% low and 23% (31 cases, and 1 with no value). Over amorphous materials of all sorts, they were 1% high and 2% for 50 bond lengths, and 1% high and 13% for 53 coordination numbers. No formation energy or thermal conductivity was compared. Those cases had ε∞ from VASP's finite field at one k-point, so the index and κ with our DFT code's ε∞ haven't been compared with measurements.", "properties": {"density": {"bar": "met", "least_change_taken_as_resolved": "12%"}, "Young's modulus": {"bar": "missed, with an error in a change of 21% (23% among films), against a bar of 11% and 64% for predicting no change", "least_change_taken_as_resolved": "26%"}, "refractive index": {"bar": "missed, with an error in a change of 4.1% among films, against a bar of 3.5% and 19% for predicting no change", "least_change_taken_as_resolved": "7%"}, "dielectric constant κ": {"bar": "missed, with an error in a change of 37% (45% among films), against a bar of 15% and 90% for predicting no change", "least_change_taken_as_resolved": "57%"}, "mean bond length": {"bar": "missed, with an error in a change of 2.7% among films, against a bar of 2% and 22% for predicting no change", "least_change_taken_as_resolved": "4%"}, "mean coordination number": {"bar": "missed, with an error in a change of 13% (15% among films), against a bar of 10% and 69% for predicting no change", "least_change_taken_as_resolved": "17%"}}}, "atoms_in_the_cell": {"In": 12, "O": 56, "Si": 11, "Zn": 16}, "density_g_per_cm3": 5.054, "youngs_modulus_gpa": 87.824, "mean_coordination": 4.718, "mean_bond_length_angstrom": 1.97, "formation_energy_ev_per_atom": -2.106, "static_dielectric_constant": 10.817, "refractive_index": 1.894, "bulk_modulus_gpa": 91.17, "shear_modulus_gpa": 32.784, "electronic_dielectric_constant": 3.476, "hse06_gap_between_levels_at_gamma_ev": 2.84, "failures": [], "structure_from_the_learned_potential": {"cubic_cell_side_angstrom": 10.648, "positions_angstrom": {"In": [[4.717, 6.789, 0.917], [5.11, 4.459, 9.232], [6.631, 6.8, 6.328], [1.56, 9.942, 5.387], [9.16, 3.415, 3.732], [6.687, 3.572, 6.027], [6.969, 10.633, 7.552], [8.338, 0.298, 0.364], [4.732, 3.882, 3.459], [1.64, 7.469, 0.146], [5.861, 9.236, 2.822], [8.033, 5.339, 9.312]], "O": [[10.368, 9.678, 4.692], [1.348, 0.114, 10.032], [4.399, 1.872, 10.109], [6.784, 7.452, 1.971], [3.57, 4.479, 7.917], [3.584, 7.801, 10.167], [0.279, 6.559, 4.313], [6.146, 5.258, 4.909], [8.244, 8.828, 0.279], [7.571, 10.442, 5.537], [5.514, 8.18, 4.828], [6.443, 0.109, 9.602], [6.7, 8.402, 7.85], [2.729, 0.4, 4.049], [1.777, 5.779, 1.604], [9.156, 6.774, 8.242], [7.63, 2.145, 4.233], [8.678, 5.428, 3.438], [4.675, 10.183, 6.534], [3.719, 4.817, 0.176], [1.429, 9.061, 1.511], [1.425, 3.475, 0.188], [9.277, 7.768, 2.58], [4.76, 5.791, 2.713], [8.808, 3.901, 5.975], [9.389, 3.798, 8.654], [6.491, 3.856, 2.299], [8.991, 9.801, 7.813], [1.005, 6.037, 9.156], [2.792, 5.473, 4.853], [4.026, 8.291, 2.477], [4.904, 10.374, 1.128], [6.869, 3.789, 10.259], [6.622, 5.027, 7.654], [0.172, 8.378, 9.521], [0.49, 3.36, 3.5], [6.678, 1.587, 0.965], [8.456, 7.436, 5.174], [4.488, 7.391, 7.013], [4.783, 2.865, 5.28], [2.103, 2.423, 5.852], [10.138, 0.159, 1.495], [1.398, 0.209, 7.204], [8.693, 6.197, 0.466], [10.266, 1.973, 6.842], [2.037, 0.953, 1.615], [0.668, 7.7, 6.99], [5.606, 0.459, 3.875], [2.949, 8.424, 5.276], [8.832, 3.062, 1.351], [5.964, 6.353, 9.902], [2.961, 3.504, 2.423], [1.597, 2.519, 8.482], [9.483, 1.218, 9.634], [7.791, 10.34, 2.898], [7.565, 2.125, 7.377]], "Si": [[7.238, 3.156, 1.055], [0.095, 7.18, 8.403], [2.46, 4.365, 1.096], [1.231, 1.837, 7.072], [9.046, 2.928, 7.3], [1.001, 10.535, 0.937], [7.205, 0.59, 4.179], [4.438, 8.662, 6.004], [5.443, 0.811, 0.059], [8.278, 7.508, 1.242], [9.376, 6.787, 3.988]], "Zn": [[3.193, 10.05, 2.263], [5.017, 7.749, 8.831], [8.288, 8.395, 8.996], [1.306, 5.104, 3.498], [6.77, 5.748, 3.098], [4.22, 0.956, 5.201], [10.617, 10.421, 8.696], [3.867, 6.979, 3.943], [1.893, 4.39, 8.879], [9.695, 9.692, 2.975], [1.804, 1.995, 3.3], [2.486, 1.71, 10.092], [9.099, 9.135, 6.011], [3.249, 3.976, 6.129], [1.696, 6.748, 5.796], [10.143, 2.872, 10.36]]}}, "structure_relaxed_by_dft": {"cubic_cell_side_angstrom": 10.604, "positions_angstrom": {"In": [[4.692, 6.759, 0.904], [5.086, 4.402, 9.202], [6.604, 6.765, 6.314], [1.537, 9.85, 5.393], [9.12, 3.393, 3.704], [6.673, 3.55, 5.99], [6.936, 10.595, 7.517], [8.31, 0.314, 0.381], [4.713, 3.855, 3.448], [1.614, 7.442, 0.173], [5.828, 9.198, 2.796], [8.003, 5.32, 9.26]], "O": [[10.3, 9.684, 4.685], [1.373, 0.079, 9.984], [4.4, 1.914, 10.046], [6.764, 7.421, 1.951], [3.548, 4.475, 7.895], [3.543, 7.778, 10.12], [0.295, 6.549, 4.312], [6.121, 5.241, 4.892], [8.223, 8.805, 0.279], [7.506, 10.404, 5.501], [5.507, 8.16, 4.787], [6.424, 0.119, 9.555], [6.657, 8.376, 7.809], [2.68, 0.356, 4.035], [1.761, 5.752, 1.613], [9.108, 6.754, 8.169], [7.565, 2.161, 4.224], [8.654, 5.403, 3.414], [4.633, 10.142, 6.514], [3.706, 4.796, 0.178], [1.39, 9.023, 1.541], [1.411, 3.462, 0.186], [9.251, 7.743, 2.572], [4.725, 5.755, 2.695], [8.801, 3.89, 5.946], [9.384, 3.794, 8.618], [6.474, 3.851, 2.298], [8.943, 9.773, 7.775], [0.995, 6.022, 9.118], [2.78, 5.424, 4.843], [3.998, 8.248, 2.443], [4.869, 10.338, 1.105], [6.862, 3.769, 10.213], [6.595, 4.987, 7.621], [0.138, 8.348, 9.498], [0.491, 3.329, 3.501], [6.644, 1.586, 0.968], [8.416, 7.401, 5.157], [4.467, 7.339, 6.959], [4.772, 2.847, 5.27], [2.13, 2.369, 5.813], [10.11, 0.205, 1.501], [1.412, 0.178, 7.2], [8.694, 6.172, 0.447], [10.239, 1.948, 6.805], [2.057, 0.969, 1.587], [0.695, 7.706, 6.965], [5.545, 0.47, 3.838], [2.941, 8.36, 5.227], [8.813, 3.031, 1.362], [5.935, 6.324, 9.851], [2.955, 3.466, 2.415], [1.612, 2.501, 8.439], [9.452, 1.218, 9.596], [7.75, 10.321, 2.862], [7.546, 2.116, 7.35]], "Si": [[7.219, 3.146, 1.06], [0.088, 7.164, 8.364], [2.45, 4.34, 1.099], [1.244, 1.801, 7.038], [9.029, 2.913, 7.271], [1.007, 10.5, 0.936], [7.143, 0.604, 4.146], [4.425, 8.622, 5.962], [5.421, 0.823, 0.049], [8.262, 7.478, 1.232], [9.346, 6.761, 3.974]], "Zn": [[3.176, 10.009, 2.281], [4.961, 7.718, 8.784], [8.243, 8.369, 8.965], [1.296, 5.072, 3.495], [6.737, 5.747, 3.093], [4.156, 0.962, 5.193], [10.572, 10.379, 8.665], [3.827, 6.941, 3.912], [1.862, 4.376, 8.84], [9.667, 9.669, 2.959], [1.789, 1.966, 3.298], [2.488, 1.694, 10.055], [9.034, 9.102, 5.983], [3.25, 3.944, 6.121], [1.706, 6.698, 5.796], [10.124, 2.867, 10.324]]}}, "run_times": ["r²SCAN response to a field in our DFT code, 4 runs (95 to 102 atoms): 23 to 32 s each on one H100."]}